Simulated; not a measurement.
{"title": "P₂(g) → P₂*, on H-covered GaP(001)-2×2", "sort": "adsorption of a growth species", "process": "epitaxy on GaP from the vapour, or its doping, pretreatment or contamination", "equation": "P₂(g) → P₂*", "surface": "H-covered GaP(001)-2×2: rows of P dimers. One atom of each dimer bears H. In the equation, * marks a group on the surface.", "molecules": ["diphosphorus"], "series": [{"series": "adsorption of a growth species, as the reaction changes (crystal: GaP; face: (001)-2×2; cover: H)", "what_changes": "the reaction", "here": "P₂(g) → P₂*"}, {"series": "adsorption of a growth species, as the crystal changes (reaction: P₂(g) → P₂*; face: (001)-2×2; cover: H)", "what_changes": "the crystal", "here": "GaP"}], "method": {"slab": "The slab has 7 atomic layers, and was built at the bulk's r²SCAN+rVV10 lattice constants. Its lowest two layers are held, as is the underside's ending of H on three dangling bonds in four. The top's reconstruction and cover were chosen, and weren't tested against others. For this record DFT relaxed all but the 28 held atoms of the slab's 72 (Ga₂₄P₃₂H₁₆), in a periodic cell of 10.87 by 10.87 Å at 90° (1.18 nm²) that is 25 Å high. Any DFT that went into making the slab beforehand, as for its lattice constants, was done in our DFT code, another plane-wave PAW code.", "dft": "Plane-wave PAW DFT in VASP 6.6.1, with a cutoff of 500 eV, a 2×2 mesh of k-points shifted from Γ by 0.5 and 0.5 of a step, Gaussian smearing of 0.02 eV and a dipole correction. Each gas is one molecule in a box, at the same cutoff. The PAW datasets are VASP's Ga_d, H_GW and P_h, whose projectors are applied in real space on slabs. Structures were converged on r²SCAN+rVV10's own forces, to 0.03 eV/Å unless a doubt says otherwise, by our optimiser, in which a learned potential only chooses the next point. Each energy is then a single point from a fresh start, with its total moment held at a whole number. Where a closed shell on a slab had orbitals that polarise easily, or a narrow gap, a start with opposed moments was tried too, and a triplet if that won, if the gap was narrow or, in r²SCAN+rVV10, if one atom had filled and empty levels close together. A molecule with a small gap was tried at other total moments. Other methods began from r²SCAN+rVV10's moments, and on a slab kept an open shell's total. The lowest state is given, and that search can miss a lower one. The values in HSE06-D3(BJ), rev-vdW-DF2 and RPBE are such single points on r²SCAN+rVV10's structures, and not those methods' own minima or saddles. RPBE has no dispersion term, so can put a state that dispersion binds, as it does a large adsorbed molecule, far too high. Short launches in RPBE start each run, seed its spins, and print the charges of r²SCAN+rVV10's orbitals, which they then hold still. Their energies and forces, of which VASP can warn, aren't used.", "search": "Where a state's sites or forms were searched, that was done with the potential PET-MAD (PET-MAD-S 1.6, learned from r²SCAN without spin), with D3(BJ) added. DFT relaxed the lowest few, and its lowest is given, passing over any that were seen to have split or swapped atoms. A lower form may exist. Further starts, with the molecule across two opened dimers, were built by rule."}, "known_errors": ["This sort of step hasn't been checked against measurements. Where 17 of our saddles' energies from the gas were set against experiments, mostly for small molecules on silicon and metals, r²SCAN+rVV10 was off by 0.38 eV on average (70% of their mean size), and too low in 16. On the same structures the error was 0.30 eV (55%) in rev-vdW-DF2, 0.28 eV (51%) in RPBE. These checks, and any counts of repeated searches, are from calculations in our DFT code, another code. On our DFT code's structures for 81 cases, VASP's barriers and energies differed from that code's by a mean 0.016 eV in r²SCAN+rVV10 (1.4% of their mean size), by 0.009 eV or less in HSE06-D3(BJ) and RPBE (under 1%), and by 0.031 eV in rev-vdW-DF2 (3%). In the 38 quickest of 64 cases that were repeated whole, r²SCAN+rVV10's values differed by a median 0.013 eV (1%). But three of those searches ended with another path or site, and had values up to fourfold, or 1.5 eV, apart.", "In our DFT code, a finer k-mesh moved barriers and reaction energies by under 0.01 eV on average (under 1%), and by 0.17 eV at most.", "Energies are electronic ones, extrapolated to no smearing, with no zero-point, thermal or entropy terms and no spin–orbit coupling. They hold for this slab and coverage, and the slab's size wasn't varied for this case."], "doubts": ["Some of these results are doubtful; see the notes after them."], "values": [{"quantity": "adsorption energy", "definition": "The energy with the molecule in the lowest place that was found, less that of the surface and the molecule apart, so it's negative where it binds. No path from the gas was calculated. Forms in which it takes a covering atom from the surface, which can lie lower, were passed over.", "eV": {"r²SCAN+rVV10": -2.21, "HSE06-D3(BJ)": -2.48, "rev-vdW-DF2": -2.07, "RPBE": -1.36}, "agreement": "The slab's 3 methods with dispersion agree on the sign, and span 0.41 eV, or 19% of r²SCAN+rVV10's value. RPBE, without dispersion, has the same sign as r²SCAN+rVV10."}], "notes": ["HSE06-D3(BJ)'s exact exchange is on VASP's coarser grid (PRECFOCK = Fast). "], "states": {"about": "All of these are r²SCAN+rVV10's, unless a key names another method. An atom's number is its place in the cell, and a bonded neighbour is any atom within about 1.3 times the sum of the covalent radii, which at a saddle can be a mere contact. A slab's gap and edges are those of the whole thin slab at its k-points, surface states and underside included, so they aren't the material's own. Those points omit Γ, so they can overstate even the slab's gap, and serve only to compare states. Where a molecule has no bound empty level, its LUMO is a state of its box. The dipole is the whole cell's, and is positive where its positive end is on top. Bader's charges are left out where their basins were doubtful, and on a slab with covalent bonds between like atoms, where their signs can mislead. Hirshfeld's are on another scale, and are usually several times smaller. ", "each": [{"state": "the surface", "formula": "Ga₂₄P₃₂H₁₆", "forms_relaxed_by_dft": 1, "gap_eV": {"r²SCAN+rVV10": 1.89, "HSE06-D3(BJ)": 2.46}, "band_edges_from_the_vacuum_eV": {"r²SCAN+rVV10": {"highest_filled": -5.05, "lowest_empty": -3.16}, "HSE06-D3(BJ)": {"highest_filled": -5.35, "lowest_empty": -2.9}}, "dipole_e_Å": -0.24}, {"state": "P₂ in the gas", "formula": "P₂", "bonded_neighbours_Å": {"P1": "P2 1.89", "P2": "P1 1.89"}, "hirshfeld_charges_e": {"P1": 0.0, "P2": 0.0}, "homo_lumo_gap_eV": {"r²SCAN+rVV10": 4.05, "HSE06-D3(BJ)": 4.72}}, {"state": "P₂ on the surface", "formula": "Ga₂₄P₃₄H₁₆", "forms_relaxed_by_dft": 9, "bonded_neighbours_Å": {"P73": "P3 2.22, P1 2.22, P74 2.41", "P74": "P4 2.22, P5 2.22, P73 2.41"}, "hirshfeld_charges_e": {"P73": 0.02, "P74": 0.02}, "gap_eV": {"r²SCAN+rVV10": 1.91, "HSE06-D3(BJ)": 2.48}, "band_edges_from_the_vacuum_eV": {"r²SCAN+rVV10": {"highest_filled": -5.33, "lowest_empty": -3.42}, "HSE06-D3(BJ)": {"highest_filled": -5.64, "lowest_empty": -3.15}}, "dipole_e_Å": -0.41, "positions_Å": "P1 4.22 1.50 15.24; P3 1.66 4.01 14.93; P4 6.59 4.23 14.94; P5 4.01 6.75 15.24; P73 3.29 3.25 16.24; P74 4.95 4.99 16.23"}]}, "notes_on_the_results": {"doubts": ["With the molecule on it, the slab's own P1–P3 and P4–P5 parted, so the adsorption energy includes that opening."]}, "run_times": ["relaxations with the learned potential PET-MAD and D3(BJ) (74 atoms): 205 s on 8 vCPUs (Intel Xeon).", "r²SCAN+rVV10 relaxation in VASP, with the learned potential PET-MAD choosing the steps, 10 runs (72 to 74 atoms): 675 to 1,881 s each on 32 vCPUs (AMD EPYC, Intel Xeon).", "r²SCAN+rVV10 single point in VASP, after a rough start in RPBE, 10 runs (72 to 74 atoms): 378 to 1,102 s each on 32 vCPUs (AMD EPYC, Intel Xeon).", "rev-vdW-DF2 single point in VASP, after a rough start in RPBE, 2 runs (72 to 74 atoms): 294 to 308 s each on 16 vCPUs (AMD EPYC).", "RPBE single point in VASP, after a rough start in RPBE, 2 runs (72 to 74 atoms): 258 to 289 s each on 16 vCPUs (AMD EPYC, Intel Xeon).", "HSE06-D3(BJ) single point in VASP, after a rough start in RPBE, 2 runs (72 to 74 atoms): 1,193 to 2,127 s each on 32 vCPUs (AMD EPYC, Intel Xeon).", "r²SCAN+rVV10 relaxation of a molecule in VASP, with the learned potential PET-MAD choosing the steps (2 atoms): 92 s on 8 vCPUs (AMD EPYC).", "r²SCAN+rVV10 single point of a molecule in VASP, after a rough start in RPBE (2 atoms): 86 s on 8 vCPUs (Intel Xeon).", "rev-vdW-DF2 single point of a molecule in VASP, after a rough start in RPBE (2 atoms): 79 s on 8 vCPUs (AMD EPYC).", "RPBE single point of a molecule in VASP, after a rough start in RPBE (2 atoms): 42 s on 8 vCPUs (AMD EPYC).", "HSE06-D3(BJ) single point of a molecule in VASP, after a rough start in RPBE (2 atoms): 26 s on 8 vCPUs (AMD EPYC)."]}